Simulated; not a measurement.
{"formula": "TaSbO4", "space_group": "Pc", "property": "Bader charges", "method": {"name": "r²SCAN, with Bader's analysis of the density", "program": "our DFT code", "known_error": "In our tests on over 100 crystals, our DFT code's and VASP's mean charges of an element differed by 0.01 e in the median, and by about 0.3 e at most, in perchlorates, where our DFT code's match a calculation with all the electrons."}, "notes": ["Sites are numbered by element in the order of the structure's list, and are given only where an element's atoms differ by 0.05 e or more.", "A Bader charge is not an oxidation state: in a salt it's usually smaller, and in an alloy it also counts how the atoms share the space.", "Our own script averages the atoms' charges, and gives any maximum of the density on a bond between two like atoms of a non-metal or metalloid to those atoms.", "The values leave out spin–orbit coupling.", "The remaining notes are on the crystal's structure and ground state.", "The gap in r²SCAN is typically 20 to 30% too narrow, by our tests."], "values": {"mean_charges_e": {"Ta": 2.99, "Sb": 2.06, "O": -1.26}, "charges_of_unlike_sites_e": {"O1": -1.33, "O2": -1.26, "O3": -1.25, "O4": -1.23}, "mean_basin_volumes_Å3": {"Ta": 9.5, "Sb": 16.6, "O": 13.9}}, "structure": {"cell": {"a": 5.293, "b": 5.596, "c": 5.6, "beta": 99.09}, "sites": [["Ta", "2a", 0, 0.1634, 0], ["Sb", "2a", 0.4673, 0.3035, 0.5584], ["O", "2a", 0.2261, 0.0996, 0.7226], ["O", "2a", 0.2417, 0.4117, 0.1067], ["O", "2a", 0.7229, 0.3657, 0.8637], ["O", "2a", 0.8423, 0.0967, 0.2799]], "relaxed_in": "r²SCAN", "starting_structure": "a calculated one from the Alexandria database"}, "ground_state": {"method": "r²SCAN", "program": "our DFT code", "energy_above_hull_meV_per_atom": 94, "magnetic_order": "none"}, "notes_on_the_results": {"notes": ["The remaining notes are on the crystal's structure and ground state.", "The crystal lies 94 meV per atom above another structure of this formula, one from the Materials Project in space group Pnna."]}, "run_times": {"this_property": ["Our DFT code, r²SCAN single point with Bader charges (12 atoms, 224 k-points): 59 s on 4 vCPUs (Intel Xeon)."]}}